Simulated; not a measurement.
{"formula": "VSi2", "space_group": "P6_422", "property": "relaxed structure and ground state", "method": {"name": "rev-vdW-DF2", "program": "VASP 6.6.1", "in_general": "The crystal is relaxed with density functional theory in VASP, a plane-wave PAW code, using rev-vdW-DF2, a nonlocal van der Waals functional, with spin. DFT starts from a learned potential's guess (PET-MAD or PET-OMat) where that lies near the starting structure, and from the starting structure too where the guess goes far. A few collinear magnetic orders are tried wherever a moment survives, and the relaxation keeps the starting symmetry unless such an order lowers it. All this is at 0 K, for perfectly ordered crystals, without zero-point energy, spin–orbit coupling or a Hubbard U. VASP gives the energies, forces and stresses, and our own optimiser moves the atoms and the cell, with the stress corrected for the finite cutoff."}, "values": {"volume_Å3_per_atom": 12.71, "density_g_per_cm3": 4.66, "formation_energy_eV_per_atom": -0.46, "band_gap_eV": 0.0, "magnetic_order": "none"}, "structure": {"cell": {"a": 4.559, "c": 6.357}, "sites": [["V", "3c", 0.5, 0, 0], ["Si", "6i", 0.1631, 0.3262, 0]], "relaxed_in": "rev-vdW-DF2", "starting_structure": "a measured one from the Crystallography Open Database", "before_relaxation": {"space_group": "P6_422", "cell": {"a": 4.573, "c": 6.374}, "sites": [["V", "3c", 0.5, 0, 0], ["Si", "6i", 0.1626, 0.3252, 0]]}}, "measured": ["Measured at an unlisted temperature: a = 4.573 Å and c = 6.374 Å (Materials Research Society Symposia Proceedings 646 N4.3.1, 2001; COD 1532198). The relaxed volume is 0.9% smaller. In the measured cell, the relaxed fractional coordinates put every atom within 0.01 Å of its measured place."], "notes_on_the_results": {"notes": ["Relaxed VSi₂: space group P6_422, 9 atoms in the primitive cell, 12.71 Å³ per atom, 4.66 g/cm³", "Neighbours: V has 10 Si (4 at 2.50, 4 at 2.62 and 2 at 2.66 Å) and 4 V at 3.11 Å. Si has 5 Si (2 at 2.48, 1 at 2.58 and 2 at 2.66 Å) and 5 V (2 at 2.50, 2 at 2.62 and 1 at 2.66 Å).", "Formation energy: −0.460 eV per atom, from bcc V (space group Im-3m) and Si (space group Fd-3m).", "Magnetism: no moments. No lower state came from starting with parallel or opposed spins.", "Band gap (rev-vdW-DF2): none, so it is a metal. The density of states at the Fermi level, averaged over about 0.1 eV, is 0.70 per eV per atom."]}, "run_times": {"this_calculation": ["VASP, rev-vdW-DF2 single point, 10 runs (9 atoms): from 21 s (294 k-points, light settings) to 95 s (245 k-points, spin-polarised, light settings) on 16 vCPUs, summing to 8.1 min.", "VASP, rev-vdW-DF2 single point, 4 runs (18 atoms, spin-polarised, light settings): from 94 s to 3.7 min (both of those: 147 k-points) on 32 vCPUs, summing to 9.4 min.", "The learned potential PET-OMat, finite-difference Hessian to precondition DFT's relaxation, 2 runs (9 atoms): 10 to 11 s each on 4 vCPUs (AMD EPYC).", "VASP, rev-vdW-DF2 relaxation, 2 runs (9 atoms): 94 s (245 k-points, 4 steps) and 3.1 min (567 k-points, 3 steps) on 16 vCPUs (AMD EPYC).", "VASP, rev-vdW-DF2 single point with band energies (9 atoms, 486 k-points, bands at 109 k-points): 1.8 min on 16 vCPUs (AMD EPYC).", "Together these used 8.9 vCPU-hours."]}}